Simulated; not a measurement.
{"formula": "Sr2AlGeP", "space_group": "P2_1/m", "property": "surface energy and band edges", "of": {"face": "(1 0 0)", "termination": "SrP, with Sr at 0.38 Å beneath it as cut"}, "method": {"name": "r²SCAN+rVV10 on a slab, with HSE06 for the band edges that are marked so", "program": "dft", "known_error": "In our tests on ten faces, ionisation energies were on average 0.4 eV off in HSE06 and 0.8 in r²SCAN, and up to 1.1 and 1.7 too low (MgO), and seven faces' affinities 0.3 and 0.4 eV off on average, and up to 0.9 and 1.2; the surface energy is untested."}, "notes": ["The cut breaks 5.1 Sr–Ge (3.56 Å) and 5.1 Sr–P (2.94 Å) bonds per nm², for the two new faces together.", "The slab is bare and stoichiometric. A learned potential (PET-OMat) chose its cut and starting positions, from which r²SCAN+rVV10 relaxed it, with its middle held. A reconstruction may have been missed."], "caution": "The crystal's structure or ground state is in some doubt; see the notes after the results.", "values": {"surface_energy_J_per_m2": 0.5, "ionisation_energy_eV": 3.08, "electron_affinity_eV": 2.67, "ionisation_energy_hse06_eV": 3.21, "electron_affinity_hse06_eV": 2.53, "gap_at_face_eV": 0.41, "tensile_surface_stress_averaged_over_directions_N_per_m": 0.9, "outer_atoms_move_out_from_slab_middle_A": {"Sr": -0.19, "P": 0.17}}, "structure": {"cell": {"a": 7.521, "b": 4.246, "c": 9.296, "beta": 107.16}, "sites": [["Sr", "2e", 0.176, 0.25, 0.4004], ["Sr", "2e", 0.2295, 0.25, 0.9625], ["Al", "2e", 0.5078, 0.25, 0.7311], ["Ge", "2e", 0.6812, 0.25, 0.3031], ["P", "2e", 0.8235, 0.25, 0.8238]], "relaxed_in": "r²SCAN+rVV10", "starting_structure": "a calculated one from the Alexandria database", "slab": {"atoms": 30, "thickness_A": 21.6, "surface_cell": {"a": 4.25, "b": 9.3, "gamma": 90.0}}}, "ground_state": {"method": "r²SCAN+rVV10", "program": "dft", "energy_above_hull_meV_per_atom": 47, "magnetic_order": "none"}, "notes_on_the_results": {"notes": ["The remaining notes are on the crystal's structure and ground state.", "In r²SCAN+rVV10, a gap as narrow as this crystal's is often half the real one, or less."]}, "run_times": {"this_property": ["The learned potential PET-OMat, first guess at the structure, which DFT may not use (10 atoms): 8 s on 4 vCPUs (Intel Xeon).", "The learned potential PET-OMat, screening and relaxations of candidate slabs, 3 runs (at most 128 atoms): from 28 s (1 face) to 3.0 min (14 faces) on 16 vCPUs (Intel Xeon), summing to 4.2 min.", "r²SCAN+rVV10 relaxation in a fixed cell, 6 runs (18 k-points, cell with vacuum): from 9 s (20 atoms, 4 steps) to 35 s (30 atoms, 5 steps) on 16 vCPUs (AMD EPYC), summing to 2.2 min.", "r²SCAN+rVV10 single point, 7 runs: from 7 s (10 atoms, 140 k-points) to 21 s (30 atoms, 28 k-points, cell with vacuum) on 16 vCPUs, summing to 1.7 min.", "r²SCAN+rVV10 single point, 5 runs: from 15 s (10 atoms, 112 k-points) to 26 s (20 atoms, 8 k-points, cell with vacuum) on 4 vCPUs, summing to 1.7 min.", "r²SCAN+rVV10 single point with band energies, 3 runs (30 atoms, cell with vacuum): from 30 s (28 k-points, bands at 21 k-points) to 65 s (28 k-points, bands at 26 k-points) on 16 vCPUs, summing to 2.1 min.", "r²SCAN+rVV10 single point with band energies, 2 runs (10 atoms, bands at 1 k-point): 11 s (48 k-points) and 14 s (72 k-points) on 4 vCPUs (Intel Xeon).", "HSE06 single point with band energies (10 atoms, 48 k-points, bands at 4 k-points): 16 s on 16 vCPUs (AMD EPYC).", "HSE06 single point, 3 runs (20 atoms, cell with vacuum): from 24 s to 66 s (both of those: 8 k-points) on 16 vCPUs, summing to 2.3 min.", "Together these used 3.6 vCPU-hours.", "These runs were for 3 cuts of its faces together."]}}